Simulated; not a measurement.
{"formula": "CsAtCl2", "space_group": "R-3m", "property": "band gap", "method": {"name": "HSE06, without phonons or spin–orbit coupling, but for the values that name the coupling", "program": "dft", "known_error": "We have no test against measurement on compounds of At, and in our tests on ten ionic halides to which it gave 4 to 6 eV, HSE06 was 1.1 to 2.6 eV narrower than the measured band gap."}, "notes": ["HSE06's band edges were sought on its k-mesh, at points where the ground state's bands lie at or near their edges, and where its own levels pointed to a narrower gap. So a place that symmetry doesn't fix is usually taken from those bands, and is only rough.", "The change that spin–orbit coupling makes to the gap is from HSE06 made self-consistent with it.", "Coordinates of k are in the reciprocal axes of the conventional cell.", "The remaining notes are on the crystal's structure and ground state.", "Nearly all the compounds of At from which the hull is built are copies of like elements' compounds, so a missing competing phase is likelier than usual.", "Spin–orbit coupling, left out unless a result names it, is strong in At. In our r²SCAN tests it raised four astatides' formation energies by 0.2 eV per At atom, lowered KAtF₄'s by as much, and narrowed the astatides' gaps by up to 0.9 eV."], "values": {"band_gap_eV": 3.01, "gap_type": "indirect", "valence_top_at": "zone-boundary point k = (0, 0.5, 1)", "conduction_bottom_at": "near k = (0, 0, 0.64)", "least_direct_gap_eV": 3.38, "least_direct_gap_at": "near k = (0, 0.58, 0.77)", "band_gap_with_spin_orbit_eV": 2.66, "least_direct_gap_with_spin_orbit_eV": 2.93}, "structure": {"cell": {"a": 6.262, "c": 12.525}, "sites": [["Cs", "3a", 0, 0, 0], ["At", "3b", 0, 0, 0.5], ["Cl", "6c", 0, 0, 0.2902]], "relaxed_in": "r²SCAN+rVV10", "starting_structure": "a guess, made by putting other elements into another crystal's structure, with its cell estimated from like compounds, by learned potentials and a fit to DFT's volumes"}, "ground_state": {"method": "r²SCAN+rVV10", "program": "dft", "energy_above_hull_meV_per_atom": 0, "band_gap_eV": 2.27, "band_gap_with_spin_orbit_eV": 1.95, "magnetic_order": "none"}, "run_times": {"this_property": ["HSE06 single point with band energies, 2 runs (4 atoms): 11 s (3×3×3 k-mesh, bands at 4 k-points) and 20 s (4×4×4 k-mesh, bands at 3 k-points) on 16 vCPUs (Intel Xeon).", "HSE06+SOC single point with band energies (4 atoms, 3×3×3 k-mesh, bands at 4 k-points): 2.5 min on 16 vCPUs (Intel Xeon).", "Together these used 47 vCPU-minutes."]}}